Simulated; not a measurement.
{"formula": "SrBiUO2", "space_group": "I4mm", "property": "relaxed structure and formation energy", "method": {"name": "r²SCAN", "program": "dft", "known_error": "On compounds of Pa to Cm in our tests, with or without rVV10, it missed over 50 measured formation enthalpies by 0.07 to 0.08 eV per atom and 147 volumes by 2.2% on average. Its competing phases and elements may have used any of our builds. Put on one zero, their energies agreed within 0.13 meV per atom in nine of ten, but about one magnetic run in fifty ended in another state."}, "notes": ["A learned potential took the relaxation's first steps, and DFT finished it. No distortion of lower symmetry was looked for, except any that an order of spins or orbitals brings, so the crystal may be unstable against one.", "The values with spin–orbit coupling rest on a further run, with no atom moved and the spins started along c. All the others leave it out. With Pa to Cm we haven't tested the coupling's effect on the formation energy against measurement, and it can differ much between functionals and between programs.", "The hull is built from a list of measured and predicted phases of these elements, in the same method. Most of those were relaxed by a learned potential and then loosely by DFT, which in a few left the potential's cell as it was.", "In our tests the cohesive energies of Th to Cm missed by up to 1 eV per atom.", "Without spin–orbit coupling, which lowers free atoms of Tl, Pb, Bi and Po, the cohesive energy is too high.", "The states at the Fermi level are averaged over about 0.1 eV.", "Our list of phases has no other structure of this formula, so none was compared.", "A partly filled 5f shell has several states in r²SCAN, and a calculation can end in one that is up to 0.1 eV per atom above the lowest, with another gap and another ranking of the magnetic orders. In our tests, r²SCAN's volumes for metals with moments on uranium ran from 4% too small to 7% too large.", "The moments on uranium are the spins alone, without the orbital moment, which opposes the spin and is usually as large or larger. The real moments on uranium, and their order, may be quite different, and in many such metals they vanish.", "Uranium has no stable isotope, so this crystal is radioactive.", "DFT can miss strong correlation in the 5f bands of uranium, so the real states at the Fermi level may be quite different.", "Without a U, r²SCAN can turn an insulating oxide or halide with moments into a metal.", "r²SCAN can give a metal moments that are too large, or that the real one lacks, and can choose the wrong order."], "structure": {"cell": {"a": 3.958, "c": 14.06}, "sites": [["Sr", "2a", 0, 0, 0], ["Bi", "2a", 0, 0, 0.338], ["U", "2a", 0, 0, 0.6764], ["O", "4b", 0, 0.5, 0.109]], "relaxed_in": "r²SCAN", "before_relaxation": {"source": "a calculated one from the Alexandria database", "space_group": "I4mm", "cell": {"a": 3.947, "c": 13.873}, "sites": [["Sr", "2a", 0, 0, 0], ["Bi", "2a", 0, 0, 0.3358], ["U", "2a", 0, 0, 0.6819], ["O", "4b", 0, 0.5, 0.1122]]}}, "values": {"formation_energy_eV_per_atom": -2.57, "energy_above_hull_meV_per_atom": 52, "cohesive_energy_eV_per_atom": 5.61, "band_gap_eV": 0.0, "states_at_fermi_level_per_eV_per_atom": 0.31, "unenhanced_sommerfeld_coefficient_mJ_per_K2_per_mol_of_atoms": 0.73, "density_g_per_cm3": 8.54, "volume_Å3_per_atom": 22.03, "magnetic_order": "ferromagnetic", "kind_of_order_is_decided_in_this_method": true, "net_moment_μB_per_formula_unit": 1.86, "formation_energy_with_spin_orbit_eV_per_atom": -2.59, "band_gap_with_spin_orbit_eV": 0.0, "states_at_fermi_level_with_spin_orbit_per_eV_per_atom": 0.47, "dimensions_of_bonding": 3, "is_polar": true, "nearest_neighbours_Å": {"U–O": 2.19, "Sr–O": 2.5, "Bi–U": 3.6}, "neighbours": {"Sr": "4 O at 2.50 Å and 4 Bi at 3.61 Å", "Bi": "4 U at 3.60 Å and 4 Sr at 3.61 Å", "U": "4 O at 2.19 Å and 4 Bi at 3.60 Å", "O": "2 U at 2.19 Å (129° apart) and 2 Sr at 2.50 Å"}, "shortest_distances_of_other_pairs_Å": {"Sr–U": 3.74, "Sr–Sr": 3.96, "Bi–Bi": 3.96, "U–U": 3.96}, "lowest_mixture_of_other_formulas": [{"formula": "UO2", "space_group": "Cmce", "share_of_atoms": 0.6, "formation_energy_eV_per_atom": -3.691, "structure_is_from": "our own calculations"}, {"formula": "SrBi", "space_group": "P-62m", "share_of_atoms": 0.4, "formation_energy_eV_per_atom": -1.019, "structure_is_by_analogy": true}], "energy_above_that_mixture_meV_per_atom": 52}, "notes_on_the_results": {"notes": ["Through its 4 O, Sr shares edges with 4 U, and corners with 4 Sr (Sr–O–Sr 105°). Through its 4 O, U shares edges with 4 Sr, and corners with 4 U (U–O–U 129°). That count leaves out Bi.", "The formation energy is relative to fcc Sr (ferromagnetic in r²SCAN, unlike the real metal; the moments lower that metal by about 8 meV per Sr atom), rhombohedral Bi, α-U and O₂ molecules."]}, "run_times": {"relaxation_and_ground_state": ["The learned potential PET-OMat, first guess at the structure, which DFT may not use (5 atoms): 8 s on 4 vCPUs (AMD EPYC).", "r²SCAN single point, 14 runs: from 8 s (5 atoms, 100 k-points, spin-polarised, light settings) to 51 s (5 atoms, 800 k-points, spin-polarised) on 4 vCPUs (Intel Xeon), summing to 4.8 min.", "r²SCAN single point, 2 runs (10 atoms, spin-polarised): 20 s (288 k-points, light settings) and 26 s (400 k-points) on 16 vCPUs (Intel Xeon).", "r²SCAN relaxation (5 atoms, 400 k-points, spin-polarised, 8 steps): 2.6 min on 4 vCPUs (Intel Xeon).", "r²SCAN single point with band energies (5 atoms, 800 k-points, bands at 184 k-points, spin-polarised): 20 s on 16 vCPUs (Intel Xeon).", "r²SCAN single point with density of states (5 atoms, 243 k-points, 1,944-point k-mesh for the density of states, spin-polarised): 41 s on 4 vCPUs (AMD EPYC).", "r²SCAN+SOC single point with density of states (5 atoms, 243 k-points, 1,944-point k-mesh for the density of states): 29 s on 16 vCPUs (Intel Xeon).", "Together these used 58 vCPU-minutes."]}}